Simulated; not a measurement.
{"formula": "Y3Ir8In", "space_group": "R3m", "property": "Bader charges", "method": {"name": "r²SCAN, with Bader's analysis of the density", "program": "our DFT code", "known_error": "In our tests on over 100 crystals, our DFT code's and VASP's mean charges of an element differed by 0.01 e in the median, and by about 0.3 e at most, in perchlorates, where our DFT code's match a calculation with all the electrons."}, "notes": ["Sites are numbered by element in the order of the structure's list, and are given only where an element's atoms differ by 0.05 e or more.", "A Bader charge is not an oxidation state: in a salt it's usually smaller, and in an alloy it also counts how the atoms share the space.", "Our own script averages the atoms' charges, and gives any maximum of the density on a bond between two like atoms of a non-metal or metalloid to those atoms.", "Electrons between the atoms, as in an electride, count as an atom's unless the density has a maximum there.", "The values leave out spin–orbit coupling."], "values": {"mean_charges_e": {"Y": 1.75, "Ir": -0.75, "In": 0.75}, "charges_of_unlike_sites_e": {"Ir1": -0.69, "Ir2": -0.81, "Ir3": -0.77, "Ir4": -0.73}, "mean_basin_volumes_Å3": {"Y": 13.8, "Ir": 19.2, "In": 16.8}}, "structure": {"cell": {"a": 5.31, "c": 26.023}, "sites": [["Y", "3a", 0, 0, 0], ["Y", "3a", 0, 0, 0.1276], ["Y", "3a", 0, 0, 0.5069], ["Ir", "3a", 0, 0, 0.3151], ["Ir", "3a", 0, 0, 0.8151], ["Ir", "9b", 0.167, 0.833, 0.3987], ["Ir", "9b", 0.1669, 0.8331, 0.8988], ["In", "3a", 0, 0, 0.6298]], "relaxed_in": "r²SCAN", "starting_structure": "a calculated one from the Alexandria database"}, "ground_state": {"method": "r²SCAN", "program": "our DFT code", "energy_above_hull_meV_per_atom": 32, "magnetic_order": "none"}, "run_times": {"this_property": ["Our DFT code, r²SCAN single point with Bader charges (12 atoms, 500 k-points): 89 s on 4 vCPUs (Intel Xeon)."]}}